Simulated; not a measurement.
{"material": "amorphous SiO₂/largely crystalline HfO₂ with an oxide layer of 50% La and 50% Y", "family": "dipole layers between amorphous silica and largely crystalline hafnia", "design": {"dopant": "Y", "codopant": "La", "share": 50}, "added_cations_1e14_per_cm2": {"La": 3.63, "Y": 3.63}, "method": "Learned potentials made this structure. NEP89 quenched the two films, and PET-MAD relaxed them, and then, with every mass set to 25 u, melted the middle of the stack at 5000 K, held it at 3200 K for 4.5 ps, cooled it to 1400 K in 9 ps and then to 100 K, and relaxed it. r²SCAN at 500 eV (PAW, Γ point, dipole correction) then relaxed it for up to 12 steps, towards 0.12 eV/Å. Atoms tagged 0 stayed where the potentials put them, and those tagged 2 moved as one body. The undoped stacks' and crystalline oxides' values were calculated beforehand in the DFT code, with the same PAW files. A threshold shift is the vacuum step of a blank, which is the same stack with a layer of HfO₂, less this stack's.", "check_against_measurements": "This method missed its check: for six elements, differences between mean shifts were 0.32 V off, where 0.25 was allowed and predicting no change gives 0.44. That supports a large change's direction, and not its size. The other quantities are unchecked. Measured with Y alone, in other stacks: −0.14 V for 0.1 nm of its oxide, and −0.22 V for 0.7 nm (Zheng et al., IEEE Transactions on Electron Devices, 2022).", "limits": "There is no silicon channel, gate metal or fixed charge, and the layer was put at the interface by hand. The potentials have no explicit long-range electrostatics. PET-MAD's energies favour large dipoles more than r²SCAN's do, so it probably exaggerates differences between layers. The slab's free faces can set its gap. The melt's height is fixed by an assumed volume for each oxide, which the added thickness mostly repeats.", "note": "This is one small glass. Its step scatters from glass to glass by 0.6 to 1.2 V, depending on the layer, so only the mean of many is a prediction. A state's shares are as the DFT code divides it among the atoms, and another division would give other shares.", "zero_of_the_shifts": "The blank only adds HfO₂ to HfO₂, which should shift nothing, yet its vacuum step lies 0.26 ± 0.05 V from that of the stack with no layer, for an unknown cause. So the zero of these shifts is unsure by about that much, and those from the blank were mostly more negative than the measured ones.", "threshold_shift_of_all_cells_V": {"mean": -0.47, "standard_error": 0.073, "cells": 127, "mean_from_the_stack_with_no_layer": -0.209}, "r2SCAN": {"vacuum_step_hafnia_less_silica_eV": -0.563, "slab_gap_eV": 4.275, "highest_filled_state_shares": {"O": 0.96, "Si": 0.0, "Hf": 0.04, "Y": 0.0, "La": 0.0}, "lowest_empty_state_shares": {"O": 0.46, "Si": 0.02, "Hf": 0.4, "Y": 0.04, "La": 0.08}, "threshold_shift_V": -0.996, "largest_force_left_eV_per_angstrom": 0.108, "dopants": {"La": {"effective_coordination_number": 5.37, "oxygen_bond_angstrom": 2.447, "share_of_its_oxygens_on_Si": 0.53, "share_of_its_oxygens_on_Hf": 0.47}, "Y": {"effective_coordination_number": 4.76, "oxygen_bond_angstrom": 2.263, "share_of_its_oxygens_on_Si": 0.45, "share_of_its_oxygens_on_Hf": 0.5}}, "Si_O_Si_bridges": 40, "oxygens_on_one_Si": 16, "O_O_bonds": 0}, "structure_from_the_learned_potentials": {"cell_angstrom": [10.5, 10.5, 30.0], "elements": "O O Si O O O O Si Si O O Si O O O Si O O Si Si Si O O Si O O O Si O O Si Si O O O O O Si Si O O O Si Si O O Si O O Si O O O O O O O O O Si O Si Si O O O O Si Si O O Si O Hf O Hf O Hf Hf O O Hf Hf O O O O Hf O O O O O O O Hf O Hf O Hf O Hf O O Hf O O Hf O O O Hf O Hf O O O O O Hf O O O Hf O O O O Hf Hf O Hf Hf Hf O O O Hf O O O O O Hf O Y O La O Y La O O La O La Y O O O O Y O O", "tags": "01110100010100111001001000001100110001001010111011101010000110101111011111221112112122221122211211111212211122222222111112111212122112122221122211111111111111111111", "positions_angstrom": [[2.293, 9.936, 7.437], [7.895, 0.758, 10.28], [4.085, 7.859, 11.62], [2.652, 5.261, 11.156], [10.026, 10.475, 7.642], [1.676, 6.377, 13.223], [7.614, 9.796, 6.333], [3.198, 8.731, 6.842], [0.568, 2.601, 8.91], [7.938, 3.381, 11.008], [9.346, 1.275, 5.545], [5.167, 0.135, 12.608], [1.461, 1.271, 8.918], [9.196, 4.045, 5.677], [10.121, 5.942, 17.261], [6.485, 6.76, 9.916], [6.35, 10.208, 13.637], [6.15, 9.936, 8.489], [1.002, 10.329, 8.336], [0.65, 4.638, 17.315], [3.392, 6.002, 7.719], [3.493, 7.612, 7.995], [10.193, 6.484, 14.75], [0.441, 7.893, 6.042], [5.853, 1.203, 6.527], [0.282, 7.858, 7.684], [1.754, 5.787, 7.785], [6.083, 5.442, 6.984], [7.994, 7.416, 10.141], [5.477, 0.334, 11.002], [0.398, 6.431, 8.494], [9.341, 2.633, 6.466], [8.893, 5.808, 11.932], [3.883, 3.112, 10.802], [2.081, 8.043, 5.77], [0.166, 2.857, 7.368], [4.703, 9.292, 6.361], [3.024, 4.171, 9.972], [6.062, 10.117, 6.872], [10.09, 9.16, 5.461], [6.916, 4.41, 13.186], [6.029, 2.026, 8.988], [1.853, 4.92, 12.607], [9.2, 10.286, 6.237], [0.869, 9.36, 9.62], [1.551, 3.709, 9.509], [1.17, 8.928, 11.152], [9.614, 5.577, 7.898], [9.232, 1.615, 12.489], [7.67, 4.738, 11.827], [9.956, 2.317, 10.004], [6.267, 6.156, 8.427], [4.472, 6.71, 12.718], [4.55, 5.86, 6.517], [2.555, 8.006, 11.081], [10.116, 6.56, 5.53], [7.469, 5.895, 6.211], [5.995, 3.833, 6.988], [8.076, 2.392, 7.445], [6.382, 0.592, 9.695], [4.309, 9.205, 12.549], [9.087, 5.544, 6.322], [8.739, 1.96, 11.007], [3.85, 4.76, 8.688], [1.446, 10.226, 12.012], [10.225, 8.221, 11.666], [5.228, 7.682, 10.417], [9.388, 7.022, 10.963], [6.465, 2.39, 7.47], [10.385, 3.28, 17.661], [0.12, 6.43, 10.048], [1.165, 7.153, 14.557], [9.583, 8.814, 16.304], [8.353, 10.473, 20.272], [4.671, 0.514, 22.53], [8.163, 1.776, 24.108], [4.048, 2.202, 17.561], [1.19, 5.479, 20.398], [5.581, 3.269, 18.537], [6.409, 2.927, 24.537], [2.927, 4.538, 20.919], [6.296, 8.074, 18.129], [9.91, 4.361, 23.006], [8.623, 1.34, 18.966], [4.671, 5.763, 22.524], [9.916, 0.485, 24.483], [1.16, 0.519, 22.525], [4.665, 7.023, 24.106], [4.46, 4.97, 18.604], [1.709, 4.415, 16.102], [9.919, 8.176, 24.535], [8.167, 8.492, 22.722], [4.668, 8.49, 22.717], [9.937, 4.578, 20.808], [7.502, 3.977, 18.435], [4.664, 1.776, 24.108], [6.473, 9.875, 20.906], [4.494, 5.868, 20.442], [8.632, 4.058, 15.651], [5.067, 0.473, 17.087], [3.645, 0.02, 15.833], [1.161, 1.776, 24.107], [6.458, 5.453, 10.915], [1.16, 3.243, 22.716], [1.163, 7.026, 24.102], [2.906, 9.853, 20.83], [10.079, 9.684, 20.866], [9.694, 7.916, 18.045], [6.42, 0.485, 24.48], [4.663, 3.237, 22.714], [2.913, 5.734, 24.468], [9.916, 9.613, 23.009], [8.159, 5.769, 22.525], [2.912, 4.356, 23.003], [8.161, 3.242, 22.718], [1.155, 5.767, 22.522], [1.286, 1.692, 14.507], [4.951, 9.747, 18.662], [6.018, 7.079, 19.825], [8.554, 6.063, 15.712], [2.656, 7.1, 20.311], [2.914, 8.174, 24.534], [2.358, 7.032, 15.708], [4.73, 0.19, 20.46], [10.46, 7.116, 19.876], [6.414, 5.734, 24.482], [6.506, 1.961, 17.078], [6.414, 8.175, 24.539], [3.388, 5.708, 16.915], [6.419, 9.609, 23.011], [8.171, 0.518, 22.527], [1.335, 8.709, 20.218], [8.528, 2.507, 17.304], [6.412, 4.36, 23.008], [8.163, 8.964, 18.934], [9.911, 2.927, 24.535], [2.914, 0.484, 24.476], [8.165, 7.023, 24.11], [2.912, 2.925, 24.534], [5.365, 1.915, 19.926], [6.14, 4.555, 20.778], [1.166, 8.493, 22.712], [9.91, 5.735, 24.478], [2.917, 9.609, 23.009], [7.294, 7.419, 14.84], [9.879, 2.776, 14.206], [0.927, 9.086, 18.327], [5.036, 8.046, 14.768], [6.424, 9.519, 16.468], [8.05, 9.75, 15.032], [1.129, 10.206, 15.926], [1.071, 8.744, 14.336], [4.447, 4.668, 15.737], [2.083, 1.767, 12.077], [4.251, 1.365, 13.126], [3.283, 2.665, 15.334], [7.988, 5.426, 20.066], [3.002, 4.018, 13.366], [0.62, 3.892, 12.572], [9.097, 1.193, 15.731], [4.815, 7.259, 17.024], [4.859, 4.535, 12.422], [7.845, 6.824, 17.594], [1.729, 5.17, 18.438]]}, "structure_after_r2SCAN": {"cell_angstrom": [10.5, 10.5, 30.0], "elements": "O O Si O O O O Si Si O O Si O O O Si O O Si Si Si O O Si O O O Si O O Si Si O O O O O Si Si O O O Si Si O O Si O O Si O O O O O O O O O Si O Si Si O O O O Si Si O O Si O Hf O Hf O Hf Hf O O Hf Hf O O O O Hf O O O O O O O Hf O Hf O Hf O Hf O O Hf O O Hf O O O Hf O Hf O O O O O Hf O O O Hf O O O O Hf Hf O Hf Hf Hf O O O Hf O O O O O Hf O Y O La O Y La O O La O La Y O O O O Y O O", "tags": "01110100010100111001001000001100110001001010111011101010000110101111011111221112112122221122211211111212211122222222111112111212122112122221122211111111111111111111", "positions_angstrom": [[2.293, 9.936, 7.437], [7.908, 0.754, 10.246], [4.062, 7.841, 11.614], [2.619, 5.254, 11.138], [10.026, 10.475, 7.642], [1.625, 6.349, 13.199], [7.614, 9.796, 6.333], [3.198, 8.731, 6.842], [0.568, 2.601, 8.91], [7.927, 3.371, 10.958], [9.346, 1.275, 5.545], [5.144, 0.125, 12.597], [1.461, 1.271, 8.918], [9.196, 4.045, 5.677], [10.067, 5.9, 17.232], [6.468, 6.751, 9.922], [6.322, 10.202, 13.625], [6.15, 9.936, 8.489], [1.002, 10.329, 8.336], [0.594, 4.594, 17.283], [3.392, 6.002, 7.719], [3.493, 7.612, 7.995], [10.126, 6.415, 14.714], [0.441, 7.893, 6.042], [5.853, 1.203, 6.527], [0.282, 7.858, 7.684], [1.754, 5.787, 7.785], [6.083, 5.442, 6.984], [7.974, 7.412, 10.13], [5.494, 0.326, 11.0], [0.398, 6.431, 8.494], [9.341, 2.633, 6.466], [8.87, 5.791, 11.9], [3.891, 3.117, 10.793], [2.081, 8.043, 5.77], [0.166, 2.857, 7.368], [4.703, 9.292, 6.361], [3.025, 4.167, 9.969], [6.062, 10.117, 6.872], [10.09, 9.16, 5.461], [6.91, 4.36, 13.158], [6.029, 2.026, 8.988], [1.807, 4.899, 12.577], [9.2, 10.286, 6.237], [0.875, 9.355, 9.608], [1.56, 3.706, 9.482], [1.159, 8.915, 11.143], [9.614, 5.577, 7.898], [9.212, 1.596, 12.472], [7.656, 4.712, 11.798], [9.969, 2.312, 10.008], [6.267, 6.156, 8.427], [4.435, 6.693, 12.711], [4.55, 5.86, 6.517], [2.536, 7.986, 11.065], [10.116, 6.56, 5.53], [7.469, 5.895, 6.211], [5.995, 3.833, 6.988], [8.076, 2.392, 7.445], [6.387, 0.592, 9.692], [4.29, 9.198, 12.516], [9.087, 5.544, 6.322], [8.735, 1.955, 10.992], [3.85, 4.76, 8.688], [1.435, 10.208, 12.003], [10.203, 8.219, 11.626], [5.202, 7.665, 10.409], [9.367, 7.011, 10.948], [6.465, 2.39, 7.47], [10.314, 3.246, 17.64], [0.106, 6.414, 10.041], [1.087, 7.107, 14.536], [9.541, 8.759, 16.296], [8.3, 10.421, 20.244], [4.628, 0.472, 22.491], [8.12, 1.733, 24.07], [3.985, 2.152, 17.488], [1.144, 5.424, 20.363], [5.513, 3.225, 18.483], [6.366, 2.884, 24.499], [2.881, 4.488, 20.88], [6.241, 8.029, 18.111], [9.866, 4.319, 22.968], [8.551, 1.268, 18.912], [4.627, 5.721, 22.486], [9.872, 0.443, 24.444], [1.116, 0.477, 22.487], [4.622, 6.981, 24.068], [4.401, 4.924, 18.557], [1.644, 4.361, 16.061], [9.875, 8.134, 24.497], [8.123, 8.449, 22.684], [4.624, 8.448, 22.679], [9.889, 4.532, 20.77], [7.435, 3.921, 18.396], [4.62, 1.734, 24.07], [6.423, 9.842, 20.871], [4.44, 5.814, 20.413], [8.572, 4.022, 15.625], [5.022, 0.417, 17.067], [3.632, -0.08, 15.793], [1.117, 1.734, 24.069], [6.439, 5.439, 10.909], [1.116, 3.201, 22.678], [1.119, 6.984, 24.064], [2.866, 9.795, 20.788], [10.023, 9.633, 20.827], [9.643, 7.864, 18.043], [6.376, 0.443, 24.442], [4.619, 3.195, 22.676], [2.869, 5.692, 24.43], [9.872, 9.571, 22.971], [8.115, 5.727, 22.487], [2.868, 4.314, 22.965], [8.117, 3.2, 22.68], [1.111, 5.724, 22.484], [1.245, 1.643, 14.475], [4.907, 9.7, 18.636], [5.95, 7.035, 19.791], [8.492, 6.022, 15.704], [2.614, 7.046, 20.282], [2.87, 8.131, 24.496], [2.265, 7.015, 15.696], [4.679, 0.151, 20.432], [10.419, 7.069, 19.85], [6.37, 5.692, 24.443], [6.446, 1.917, 17.024], [6.37, 8.133, 24.501], [3.33, 5.671, 16.884], [6.375, 9.567, 22.973], [8.127, 0.476, 22.489], [1.292, 8.661, 20.199], [8.459, 2.471, 17.27], [6.368, 4.318, 22.97], [8.102, 8.91, 18.915], [9.867, 2.885, 24.497], [2.87, 0.442, 24.438], [8.121, 6.981, 24.072], [2.868, 2.883, 24.495], [5.291, 1.873, 19.867], [6.092, 4.52, 20.745], [1.122, 8.451, 22.674], [9.866, 5.693, 24.44], [2.873, 9.567, 22.97], [7.236, 7.388, 14.828], [9.839, 2.74, 14.206], [0.882, 9.038, 18.306], [4.987, 8.058, 14.764], [6.392, 9.479, 16.452], [8.022, 9.716, 15.028], [1.104, 10.114, 15.911], [0.962, 8.69, 14.28], [4.389, 4.647, 15.693], [2.029, 1.764, 12.038], [4.218, 1.357, 13.097], [3.235, 2.613, 15.286], [7.943, 5.371, 20.021], [2.952, 3.994, 13.331], [0.58, 3.862, 12.525], [9.046, 1.165, 15.692], [4.748, 7.221, 16.99], [4.844, 4.519, 12.442], [7.786, 6.77, 17.579], [1.682, 5.122, 18.399]]}, "run_times": ["melt and quench of 2 cells with the learned potential PET-MAD, 64 runs (164 atoms): 2,555 to 6,030 s each on 4 vCPUs (AMD EPYC, Intel Xeon).", "r²SCAN relaxation, 128 runs (164 atoms): 91 to 1,056 s each on 16 vCPUs (AMD EPYC, Intel Xeon).", "HSE06 single point, 4 runs (164 atoms): 394 to 1,043 s each on 16 vCPUs (AMD EPYC, Intel Xeon)."]}